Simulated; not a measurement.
{"formula": "Na2TiO2S", "space_group": "C2/c", "property": "band gap", "method": {"name": "HSE06, without phonons or spin–orbit coupling, but for the values that name the coupling", "program": "dft", "known_error": "In our tests on 25 oxides of early transition metals to which it gave 2 to 4 eV, HSE06 missed the measured gap, mostly an edge of absorption, by 0.4 eV on average, and was usually too wide."}, "values": {"band_gap_eV": 3.89, "gap_type": "direct", "valence_top_at": "Γ", "conduction_bottom_at": "Γ", "least_direct_gap_eV": 3.89, "band_gap_with_spin_orbit_eV": 3.89}, "structure": {"cell": {"a": 5.745, "b": 13.24, "c": 5.394, "beta": 92.52}, "sites": [["Na", "4e", 0, 0.0674, 0.25], ["Na", "4e", 0, 0.7526, 0.25], ["Ti", "4e", 0, 0.4563, 0.25], ["O", "8f", 0.2135, 0.4915, 0.9953], ["S", "4e", 0, 0.282, 0.25]], "relaxed_in": "r²SCAN", "starting_structure": "a calculated one, made by putting other elements into a structure from the Materials Project or the Crystallography Open Database and relaxing it with the learned potential PET-OMat"}, "ground_state": {"method": "r²SCAN", "program": "dft", "energy_above_hull_meV_per_atom": 25, "band_gap_eV": 3.01, "magnetic_order": "none"}, "notes_on_the_results": {"notes": ["Spin–orbit coupling doesn't change the gap in r²SCAN on this structure, and so is taken not to change HSE06's."]}, "run_times": {"this_property": ["HSE06 single point with band energies (12 atoms, 32 k-points, bands at 2 k-points): 7 s on 16 vCPUs (AMD EPYC).", "r²SCAN+SOC single point with band energies (12 atoms, 48 k-points, with a search for the band edges over many further k-points): 9 s on 16 vCPUs (AMD EPYC).", "Together these used 4.3 vCPU-minutes.", "Of these, the runs added for a study of the band edges with spin–orbit coupling (methods run: r²SCAN+SOC) used 2.4 vCPU-minutes.", "A calculation may also rest on runs that weren't added for it."]}}